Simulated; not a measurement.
{"series": "recombinative desorption, as the face changes (reaction: Br* + H* → HBr(g); crystal: 4H-SiC; cover of the other sites: H; site: an atom of a step's edge and a top atom bonded to it)", "what_changes": "the face", "about": "These values are gathered from the members' own records, and the series may have further members that aren't given here. A pair of members is compared in the methods that have both. The methods disagree on it if two put it in opposite orders, each by more than any stated margin, and it's otherwise too close to tell if one is within that margin. Signs are counted likewise. A percentage is null where the mean size is within the margin. Agreement between methods doesn't show that they're right.", "quantities": [{"quantity": "the barrier from the lowest earlier minimum on the surface to the saddle, in eV", "methods_and_checks": [{"for": ["(000-1) with bilayer steps, at an atom of a step's edge and a top atom bonded to it (Si–Br and C–H)"], "about": "Plane-wave PAW DFT on slabs in the DFT code, with no zero-point terms. A learned potential proposed the structures, r²SCAN+rVV10 converged them, and any other method is a single point on those. This sort of step missed our check against measurements. Against 6 measured barriers to the desorption of H₂ from Si, Ge and diamond, and of HCl and HBr from Ge, with zero-point terms added and the lowest of our mechanisms for each, r²SCAN+rVV10 was off by 0.33 eV on average (15% of their mean size), and too high in 4. On the same structures the error was 0.34 eV (15%) in HSE06-D3(BJ), 0.43 eV (19%) in rev-vdW-DF2, 0.49 eV (21%) in RPBE. Of 8 differences over 0.3 eV between those cases, r²SCAN+rVV10 had the right sign in 8, and was off by 0.63 eV (39%) on average. Most of the references rest on desorption peaks with an assumed prefactor, and are uncertain by about 15%. The largest misses, on diamond, are each for one mechanism. RPBE has no dispersion term, so can put a state that dispersion binds, as it does a large adsorbed molecule, far too high. The methods' agreement is therefore also counted without it."}, {"for": ["(0001) with bilayer steps, at an atom of a step's edge and a top atom bonded to it (C–Br and Si–H)"], "about": "Plane-wave PAW DFT on slabs in the DFT code, with no zero-point terms. A learned potential proposed the structures, r²SCAN+rVV10 converged them, and any other method is a single point on those. This sort of step missed our check against measurements. Against 6 measured barriers to the desorption of H₂ from Si, Ge and diamond, and of HCl and HBr from Ge, with zero-point terms added and the lowest of our mechanisms for each, r²SCAN+rVV10 was off by 0.33 eV on average (15% of their mean size), and too high in 4. On the same structures the error was 0.34 eV (15%) in HSE06-D3(BJ), 0.43 eV (19%) in rev-vdW-DF2, 0.49 eV (21%) in RPBE. Of 8 differences over 0.3 eV between those cases, r²SCAN+rVV10 had the right sign in 8, and was off by 0.63 eV (39%) on average. Most of the references rest on desorption peaks with an assumed prefactor, and are uncertain by about 15%. The largest misses, on diamond, are each for one mechanism. RPBE has no dispersion term, so can put a state that dispersion binds, as it does a large adsorbed molecule, far too high. The methods' agreement is therefore also counted without it. A value “on a cluster” is a hybrid's on the slab, corrected to the named method on a cluster that is cut from it, and so isn't independent of that hybrid's."}], "members": [{"member": "(000-1) with bilayer steps, at an atom of a step's edge and a top atom bonded to it (Si–Br and C–H)", "note": "Its own record lists a doubt. Its saddle is very loose, or another motion's.", "r²SCAN+rVV10": 3.65, "HSE06-D3(BJ)": 3.71, "rev-vdW-DF2": 3.45, "RPBE": 3.29, "ωB97M-V": 3.7}, {"member": "(0001) with bilayer steps, at an atom of a step's edge and a top atom bonded to it (C–Br and Si–H)", "note": "Its own record lists a doubt. The program warned of one of its states in rev-vdW-DF2 and RPBE.", "r²SCAN+rVV10": 2.22, "HSE06-D3(BJ)": 2.44, "rev-vdW-DF2": 2.2, "RPBE": 1.93}], "agreement": {"margin": 0.03, "all methods but RPBE": {"on_each_member's_sign": {"agree": 2, "disagree": 0}, "on_each_pair's_order": {"agree": 1, "disagree": 0}}, "all methods": {"on_each_member's_sign": {"agree": 2, "disagree": 0}, "on_each_pair's_order": {"agree": 1, "disagree": 0}}, "HSE06-D3(BJ) against r²SCAN+rVV10": {"on_each_member's_sign": {"agree": 2, "disagree": 0}, "on_each_pair's_order": {"agree": 1, "disagree": 0}, "mean_difference": 0.14, "mean_absolute_difference_as_percent_of_the_mean_size": 4.8, "mean_absolute_difference_in_changes_between_members_as_percent_of_their_mean_size": 11.2}, "rev-vdW-DF2 against r²SCAN+rVV10": {"on_each_member's_sign": {"agree": 2, "disagree": 0}, "on_each_pair's_order": {"agree": 1, "disagree": 0}, "mean_difference": -0.11, "mean_absolute_difference_as_percent_of_the_mean_size": 3.7, "mean_absolute_difference_in_changes_between_members_as_percent_of_their_mean_size": 12.6}, "RPBE against r²SCAN+rVV10": {"on_each_member's_sign": {"agree": 2, "disagree": 0}, "on_each_pair's_order": {"agree": 1, "disagree": 0}, "mean_difference": -0.325, "mean_absolute_difference_as_percent_of_the_mean_size": 11.1, "mean_absolute_difference_in_changes_between_members_as_percent_of_their_mean_size": 4.9}}}, {"quantity": "the largest rise on the whole way from the reactants to the products, any desorption included, in eV", "methods_and_checks": [{"for": ["(000-1) with bilayer steps, at an atom of a step's edge and a top atom bonded to it (Si–Br and C–H)"], "about": "Plane-wave PAW DFT on slabs in the DFT code, with no zero-point terms. A learned potential proposed the structures, r²SCAN+rVV10 converged them, and any other method is a single point on those. This sort of step missed our check against measurements. Against 6 measured barriers to the desorption of H₂ from Si, Ge and diamond, and of HCl and HBr from Ge, with zero-point terms added and the lowest of our mechanisms for each, r²SCAN+rVV10 was off by 0.33 eV on average (15% of their mean size), and too high in 4. On the same structures the error was 0.34 eV (15%) in HSE06-D3(BJ), 0.43 eV (19%) in rev-vdW-DF2, 0.49 eV (21%) in RPBE. Of 8 differences over 0.3 eV between those cases, r²SCAN+rVV10 had the right sign in 8, and was off by 0.63 eV (39%) on average. Most of the references rest on desorption peaks with an assumed prefactor, and are uncertain by about 15%. The largest misses, on diamond, are each for one mechanism. RPBE has no dispersion term, so can put a state that dispersion binds, as it does a large adsorbed molecule, far too high. The methods' agreement is therefore also counted without it."}, {"for": ["(0001) with bilayer steps, at an atom of a step's edge and a top atom bonded to it (C–Br and Si–H)"], "about": "Plane-wave PAW DFT on slabs in the DFT code, with no zero-point terms. A learned potential proposed the structures, r²SCAN+rVV10 converged them, and any other method is a single point on those. This sort of step missed our check against measurements. Against 6 measured barriers to the desorption of H₂ from Si, Ge and diamond, and of HCl and HBr from Ge, with zero-point terms added and the lowest of our mechanisms for each, r²SCAN+rVV10 was off by 0.33 eV on average (15% of their mean size), and too high in 4. On the same structures the error was 0.34 eV (15%) in HSE06-D3(BJ), 0.43 eV (19%) in rev-vdW-DF2, 0.49 eV (21%) in RPBE. Of 8 differences over 0.3 eV between those cases, r²SCAN+rVV10 had the right sign in 8, and was off by 0.63 eV (39%) on average. Most of the references rest on desorption peaks with an assumed prefactor, and are uncertain by about 15%. The largest misses, on diamond, are each for one mechanism. RPBE has no dispersion term, so can put a state that dispersion binds, as it does a large adsorbed molecule, far too high. The methods' agreement is therefore also counted without it. A value “on a cluster” is a hybrid's on the slab, corrected to the named method on a cluster that is cut from it, and so isn't independent of that hybrid's."}], "members": [{"member": "(000-1) with bilayer steps, at an atom of a step's edge and a top atom bonded to it (Si–Br and C–H)", "note": "Its own record lists a doubt.", "r²SCAN+rVV10": 3.93, "HSE06-D3(BJ)": 4.07, "rev-vdW-DF2": 3.71, "RPBE": 3.3, "ωB97M-V": 4.03}, {"member": "(0001) with bilayer steps, at an atom of a step's edge and a top atom bonded to it (C–Br and Si–H)", "note": "Its own record lists a doubt. The program warned of one of its states in rev-vdW-DF2 and RPBE.", "r²SCAN+rVV10": 2.22, "HSE06-D3(BJ)": 2.44, "rev-vdW-DF2": 2.2, "RPBE": 1.93}], "agreement": {"margin": 0.03, "all methods but RPBE": {"on_each_member's_sign": {"agree": 2, "disagree": 0}, "on_each_pair's_order": {"agree": 1, "disagree": 0}}, "all methods": {"on_each_member's_sign": {"agree": 2, "disagree": 0}, "on_each_pair's_order": {"agree": 1, "disagree": 0}}, "HSE06-D3(BJ) against r²SCAN+rVV10": {"on_each_member's_sign": {"agree": 2, "disagree": 0}, "on_each_pair's_order": {"agree": 1, "disagree": 0}, "mean_difference": 0.18, "mean_absolute_difference_as_percent_of_the_mean_size": 5.9, "mean_absolute_difference_in_changes_between_members_as_percent_of_their_mean_size": 4.7}, "rev-vdW-DF2 against r²SCAN+rVV10": {"on_each_member's_sign": {"agree": 2, "disagree": 0}, "on_each_pair's_order": {"agree": 1, "disagree": 0}, "mean_difference": -0.12, "mean_absolute_difference_as_percent_of_the_mean_size": 3.9, "mean_absolute_difference_in_changes_between_members_as_percent_of_their_mean_size": 11.7}, "RPBE against r²SCAN+rVV10": {"on_each_member's_sign": {"agree": 2, "disagree": 0}, "on_each_pair's_order": {"agree": 1, "disagree": 0}, "mean_difference": -0.46, "mean_absolute_difference_as_percent_of_the_mean_size": 15.0, "mean_absolute_difference_in_changes_between_members_as_percent_of_their_mean_size": 19.9}}}, {"quantity": "the reaction energy, in eV", "methods_and_checks": [{"for": ["(000-1) with bilayer steps, at an atom of a step's edge and a top atom bonded to it (Si–Br and C–H)"], "about": "Plane-wave PAW DFT on slabs in the DFT code, with no zero-point terms. A learned potential proposed the structures, r²SCAN+rVV10 converged them, and any other method is a single point on those. This sort of step missed our check against measurements. Against 6 measured barriers to the desorption of H₂ from Si, Ge and diamond, and of HCl and HBr from Ge, with zero-point terms added and the lowest of our mechanisms for each, r²SCAN+rVV10 was off by 0.33 eV on average (15% of their mean size), and too high in 4. On the same structures the error was 0.34 eV (15%) in HSE06-D3(BJ), 0.43 eV (19%) in rev-vdW-DF2, 0.49 eV (21%) in RPBE. Of 8 differences over 0.3 eV between those cases, r²SCAN+rVV10 had the right sign in 8, and was off by 0.63 eV (39%) on average. Most of the references rest on desorption peaks with an assumed prefactor, and are uncertain by about 15%. The largest misses, on diamond, are each for one mechanism. RPBE has no dispersion term, so can put a state that dispersion binds, as it does a large adsorbed molecule, far too high. The methods' agreement is therefore also counted without it."}, {"for": ["(0001) with bilayer steps, at an atom of a step's edge and a top atom bonded to it (C–Br and Si–H)"], "about": "Plane-wave PAW DFT on slabs in the DFT code, with no zero-point terms. A learned potential proposed the structures, r²SCAN+rVV10 converged them, and any other method is a single point on those. This sort of step missed our check against measurements. Against 6 measured barriers to the desorption of H₂ from Si, Ge and diamond, and of HCl and HBr from Ge, with zero-point terms added and the lowest of our mechanisms for each, r²SCAN+rVV10 was off by 0.33 eV on average (15% of their mean size), and too high in 4. On the same structures the error was 0.34 eV (15%) in HSE06-D3(BJ), 0.43 eV (19%) in rev-vdW-DF2, 0.49 eV (21%) in RPBE. Of 8 differences over 0.3 eV between those cases, r²SCAN+rVV10 had the right sign in 8, and was off by 0.63 eV (39%) on average. Most of the references rest on desorption peaks with an assumed prefactor, and are uncertain by about 15%. The largest misses, on diamond, are each for one mechanism. RPBE has no dispersion term, so can put a state that dispersion binds, as it does a large adsorbed molecule, far too high. The methods' agreement is therefore also counted without it. A value “on a cluster” is a hybrid's on the slab, corrected to the named method on a cluster that is cut from it, and so isn't independent of that hybrid's."}], "members": [{"member": "(000-1) with bilayer steps, at an atom of a step's edge and a top atom bonded to it (Si–Br and C–H)", "note": "Its own record lists a doubt.", "r²SCAN+rVV10": 3.93, "HSE06-D3(BJ)": 4.07, "rev-vdW-DF2": 3.71, "RPBE": 3.14, "ωB97M-V": 4.03}, {"member": "(0001) with bilayer steps, at an atom of a step's edge and a top atom bonded to it (C–Br and Si–H)", "note": "Its own record lists a doubt.", "r²SCAN+rVV10": 1.95, "HSE06-D3(BJ)": 2.09, "rev-vdW-DF2": 1.88, "RPBE": 1.22, "ωB97M-V on a cluster": 2.07}], "agreement": {"margin": 0.03, "all methods but RPBE and ωB97M-V on a cluster": {"on_each_member's_sign": {"agree": 2, "disagree": 0}, "on_each_pair's_order": {"agree": 1, "disagree": 0}}, "all methods": {"on_each_member's_sign": {"agree": 2, "disagree": 0}, "on_each_pair's_order": {"agree": 1, "disagree": 0}}, "HSE06-D3(BJ) against r²SCAN+rVV10": {"on_each_member's_sign": {"agree": 2, "disagree": 0}, "on_each_pair's_order": {"agree": 1, "disagree": 0}, "mean_difference": 0.14, "mean_absolute_difference_as_percent_of_the_mean_size": 4.8, "mean_absolute_difference_in_changes_between_members_as_percent_of_their_mean_size": 0.0}, "rev-vdW-DF2 against r²SCAN+rVV10": {"on_each_member's_sign": {"agree": 2, "disagree": 0}, "on_each_pair's_order": {"agree": 1, "disagree": 0}, "mean_difference": -0.145, "mean_absolute_difference_as_percent_of_the_mean_size": 4.9, "mean_absolute_difference_in_changes_between_members_as_percent_of_their_mean_size": 7.6}, "RPBE against r²SCAN+rVV10": {"on_each_member's_sign": {"agree": 2, "disagree": 0}, "on_each_pair's_order": {"agree": 1, "disagree": 0}, "mean_difference": -0.76, "mean_absolute_difference_as_percent_of_the_mean_size": 25.9, "mean_absolute_difference_in_changes_between_members_as_percent_of_their_mean_size": 3.0}}}]}